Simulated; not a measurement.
{"formula": "C10H24Cl3CuN", "space_group": "P-1", "property": "relaxed structure and formation energy", "method": {"name": "r²SCAN+rVV10", "program": "dft", "known_error": "On molecular and organic crystals with hydrogen in our tests, none with a Hubbard U, it put 14 formation energies 0.1 eV per atom below their measured enthalpies, and made volumes 5% too small, on average. Its competing phases and elements may have used any of our builds. Put on one zero, their energies agreed within 0.13 meV per atom in nine of ten, but about one magnetic run in fifty ended in another state."}, "notes": ["The hull is built from a list of measured and predicted phases of these elements, in the same method. Most of those were relaxed by a learned potential and then loosely by DFT, which in a few left the potential's cell as it was.", "In our tests the cohesive energies of 22 transition metals missed by 0.4 eV per atom on average, and a compound carries its elements' errors in proportion.", "The formation energy leaves out zero-point energy, which matters with so much hydrogen, and in our tests those of compounds rich in N–H bonds lay 0.06 to 0.19 eV per atom below their measured enthalpies.", "The cohesive energy is relative to free atoms, and not to free molecules.", "An organic compound can lie far above the hull and still keep, since its bonds change only over high barriers.", "The groups are judged by their atoms' distances, and leave out bonds to metals.", "A label such as H1 counts that element's sites, in the structure's order.", "The formation energy is relative to N₂ molecules, H₂ molecules, fcc Cu, graphite and Cl₂ molecules.", "Our list of phases has no other structure of this formula, so none was compared.", "r²SCAN binds monovalent Cu in halides too weakly against divalent Cu and the metal, by 0.3 to 0.5 eV for each Cu atom in our tests against measurement. So it makes the real CuCl, CuBr and CuI unstable, and halides with less Cu too stable.", "Without a U, the gap in r²SCAN+rVV10 of a compound with moments on an open d shell can be several times too narrow.", "r²SCAN+rVV10 can choose the wrong magnetic order, or give one to a crystal that really has none."], "caution": "Some of these results are doubtful; see the notes after them.", "values": {"formation_energy_eV_per_atom": -0.279, "energy_above_hull_meV_per_atom": 57, "cohesive_energy_eV_per_atom": 4.02, "band_gap_eV": 1.15, "gap_is_direct": false, "least_direct_gap_eV": 1.73, "density_g_per_cm3": 1.54, "volume_Å3_per_atom": 9.06, "magnetic_order": "ferromagnetic", "kind_of_order_is_decided_in_this_method": false, "net_moment_μB_per_formula_unit": 1.0, "covalent_groups_of_non_metals_per_formula_unit": {"C10H24N": 1}, "dimensions_of_bonding": 0, "is_polar": false, "nearest_neighbours_Å": {"N–H": 1.03, "H–C": 1.09, "Cu–Cl": 2.2}, "neighbours": {"N": "1 H at 1.03 Å and 3 C (1 at 1.50 and 2 at 1.53 Å)", "H1, H2, H3, H4, H5, H6, H7, H8, H10, H11, H12, H13, H14, H15, H16, H17, H18, H19, H20, H21, H22, H23 and H24": "1 C at 1.09 to 1.10 Å", "H9": "1 N at 1.03 Å, facing 1 Cl at 2.28 Å (N–H···Cl 171°)", "Cu": "4 Cl at 2.20 to 2.30 Å [CuCl₄, with angles of 85 to 163°]", "C1, C3, C7, C8 and C9": "3 H at 1.09 Å and 1 C at 1.52 Å", "C2 and C4": "1 H at 1.09 Å, 2 C at 1.52 Å and 1 N at 1.53 Å", "C5 and C10": "2 H at 1.09 to 1.10 Å (107° apart) and 2 C at 1.52 to 1.53 Å (C–C–C 110 to 113°)", "C6": "2 H at 1.09 Å (108° apart), 1 N at 1.50 Å and 1 C at 1.52 Å (N–C–C 113°)", "Cl1 and Cl3": "1 Cu at 2.20 to 2.23 Å", "Cl2": "2 Cu at 2.28 and 2.30 Å (95° apart)"}, "shortest_distances_of_other_pairs_Å": {"Cu–Cu": 3.39}, "lowest_mixture_of_other_formulas": [{"formula": "CH4", "space_group": "I-43m", "share_of_atoms": 0.641, "formation_energy_eV_per_atom": -0.258, "structure_is_from": "the Materials Project"}, {"formula": "NH4Cl", "space_group": "P-43m", "share_of_atoms": 0.154, "formation_energy_eV_per_atom": -0.706, "structure_is_from": "the Materials Project"}, {"formula": "C", "share_of_atoms": 0.128}, {"formula": "CuCl2", "space_group": "C2/m", "share_of_atoms": 0.077, "formation_energy_eV_per_atom": -0.804, "structure_is_from": "the Materials Project"}], "energy_above_that_mixture_meV_per_atom": 57}, "structure": {"cell": {"a": 7.774, "b": 9.926, "c": 10.461, "alpha": 72.33, "beta": 69.12, "gamma": 74.36}, "sites": [["N", "2i", 0.2002, 0.3069, 0.2255], ["H", "2i", -0.0601, 0.164, 0.4697], ["H", "2i", -0.0228, 0.3062, 0.1595], ["H", "2i", 0.075, 0.4659, 0.7613], ["H", "2i", 0.2092, 0.8299, 0.6264], ["H", "2i", 0.13, 0.5663, 0.5845], ["H", "2i", 0.0168, 0.0686, 0.3332], ["H", "2i", 0.1326, 0.32, 0.434], ["H", "2i", 0.2678, 0.5553, 0.6908], ["H", "2i", 0.2127, 0.4115, 0.1703], ["H", "2i", 0.1791, 0.2931, 0.9695], ["H", "2i", 0.3385, 0.4954, 0.2885], ["H", "2i", 0.2498, 0.0555, 0.4262], ["H", "2i", 0.3652, 0.3799, 0.9377], ["H", "2i", 0.2861, 0.1074, 0.1689], ["H", "2i", 0.3471, 0.1224, 0.5168], ["H", "2i", 0.3204, 0.2486, 0.7159], ["H", "2i", 0.4064, 0.8437, 0.109], ["H", "2i", 0.4332, 0.3701, 0.4186], ["H", "2i", 0.4452, 0.8421, 0.3345], ["H", "2i", 0.4685, 0.202, 0.1302], ["H", "2i", 0.5084, 0.3348, 0.6861], ["H", "2i", 0.5277, 0.3538, 0.2415], ["H", "2i", 0.4794, 0.095, 0.3469], ["H", "2i", 0.5926, 0.9298, 0.0785], ["Cu", "2i", 0.0784, 0.835, 0.0895], ["C", "2i", -0.0644, 0.1673, 0.3656], ["C", "2i", -0.0069, 0.3027, 0.26], ["C", "2i", 0.1252, 0.5628, 0.6911], ["C", "2i", 0.2606, 0.2852, 0.3558], ["C", "2i", 0.3214, 0.2752, 0.9762], ["C", "2i", 0.3265, 0.2131, 0.127], ["C", "2i", 0.3388, 0.1296, 0.4128], ["C", "2i", 0.3986, 0.3827, 0.3226], ["C", "2i", 0.4586, 0.2325, 0.7289], ["C", "2i", 0.5479, 0.8255, 0.1174], ["Cl", "2i", 0.064, 0.7465, 0.3119], ["Cl", "2i", 0.1482, 0.9674, 0.8638], ["Cl", "2i", 0.2326, 0.6316, 0.0208]], "relaxed_in": "r²SCAN+rVV10", "before_relaxation": {"source": "a measured one from the Crystallography Open Database", "space_group": "P-1", "cell": {"a": 8.57, "b": 10.213, "c": 10.384, "alpha": 72.43, "beta": 68.53, "gamma": 71.78}, "sites": [["N", "2i", 0.2275, 0.3131, 0.2043], ["H", "2i", 0.03, 0.1267, 0.4021], ["H", "2i", 0.0344, 0.3062, 0.1374], ["H", "2i", 0.0643, 0.5091, 0.7375], ["H", "2i", 0.0752, 0.8703, 0.6949], ["H", "2i", 0.0931, 0.6234, 0.5962], ["H", "2i", 0.1256, 0.0761, 0.2589], ["H", "2i", 0.1679, 0.3114, 0.414], ["H", "2i", 0.1989, 0.5997, 0.6998], ["H", "2i", 0.2197, 0.4066, 0.1644], ["H", "2i", 0.2446, 0.267, 0.9494], ["H", "2i", 0.3065, 0.4941, 0.2912], ["H", "2i", 0.3119, 0.0771, 0.3894], ["H", "2i", 0.3366, 0.389, 0.9183], ["H", "2i", 0.3709, 0.1389, 0.1258], ["H", "2i", 0.3802, 0.1331, 0.4787], ["H", "2i", 0.3893, 0.2364, 0.6929], ["H", "2i", 0.3954, 0.7625, 0.1583], ["H", "2i", 0.3994, 0.3922, 0.4015], ["H", "2i", 0.4096, 0.7893, 0.3672], ["H", "2i", 0.4768, 0.252, 0.0902], ["H", "2i", 0.4796, 0.3595, 0.6607], ["H", "2i", 0.4805, 0.3864, 0.2407], ["H", "2i", 0.486, 0.1261, 0.3209], ["H", "2i", 0.4863, 0.8851, 0.126], ["Cu", "2i", 0.0582, 0.8375, 0.091], ["C", "2i", 0.0308, 0.1423, 0.306], ["C", "2i", 0.0495, 0.2903, 0.2304], ["C", "2i", 0.0894, 0.6005, 0.6938], ["C", "2i", 0.2756, 0.2922, 0.3379], ["C", "2i", 0.3484, 0.2876, 0.9479], ["C", "2i", 0.3673, 0.2391, 0.0948], ["C", "2i", 0.3723, 0.1434, 0.3862], ["C", "2i", 0.3746, 0.4013, 0.3158], ["C", "2i", 0.4891, 0.2596, 0.6937], ["C", "2i", 0.4985, 0.7838, 0.1574], ["Cl", "2i", 0.0092, 0.7518, 0.3167], ["Cl", "2i", 0.1911, 0.9882, 0.8983], ["Cl", "2i", 0.2033, 0.6417, 0.0112]]}}, "measured": ["The calculation began from the structure of COD 2229093 (Dai and Xu, Acta Crystallographica E, 2011, doi:10.1107/S1600536810054280)."], "notes_on_the_results": {"notes": ["DFT reaches this structure both by itself and after a learned potential has taken the relaxation's first steps. No distortion of lower symmetry was looked for, except any that an order of spins or orbitals brings, so the crystal may be unstable against one.", "The crystal's relaxation moved far from the starting structure.", "Its volume ends 10% smaller and its cell's a ends 9% shorter than in the measured structure from which it began. The calculation leaves out thermal and zero-point expansion.", "Through its 4 Cl, Cu shares an edge with 1 Cu. That count leaves out N and C.", "The strongest bonds, judged by their lengths, form separate C₁₀H₂₄N and Cu₂Cl₆ groups, and the shortest contact between those is H–Cl at 2.28 Å. Between atoms other than H it is N–Cl at 3.30 Å.", "The magnetic order is undecided, since the lowest states are too close to rank with confidence.", "The band gap runs from the top of the valence bands at the zone-boundary point k = (0.5, 0, 0.5) in the majority spin to the bottom of the conduction bands at the zone-boundary point k = (0.5, 0, 0) in the other. The least direct gap within one spin lies at the zone-boundary point k = (0, 0.5, 0.5). Here k is in the reciprocal axes of the conventional cell."]}, "run_times": {"relaxation_and_ground_state": ["The learned potential PET-MAD, first guess at the structure, which DFT may not use (78 atoms): 80 s on 4 vCPUs (AMD EPYC).", "r²SCAN+rVV10 single point, 30 runs: from 8 s (78 atoms, 12 k-points, spin-polarised, light settings) to 77 s (156 atoms, 16 k-points, spin-polarised, light settings) on 16 vCPUs, summing to 13 min.", "r²SCAN+rVV10 relaxation, 9 runs (spin-polarised): from 22 s (78 atoms, 12 k-points, 2 steps) to 3.9 min (156 atoms, 8 k-points, 15 steps) on 16 vCPUs, summing to 14 min.", "r²SCAN+rVV10 single point with band energies, 2 runs (78 atoms, 72 k-points, spin-polarised): 1.9 min (bands at 54 k-points) and 2.1 min (bands at 78 k-points) on 16 vCPUs (Intel Xeon).", "Together these used 8.2 vCPU-hours."]}}